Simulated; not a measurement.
{"formula": "Mg2Si2AsP3", "space_group": "C2", "property": "point defect", "of": {"defect": "V on Mg's site"}, "method": {"name": "r²SCAN supercell at one k-point, searched from several starting structures in PBEsol, corrected for its size, and set against HSE06's band edges", "program": "VASP 6.6.1, with our DFT code for the band edges and the permittivity, and pydefect 0.10.1 for the correction", "known_error": "Twenty-nine levels of Ti to Cu, nearly all in tetrahedral semiconductors, were 0.2 eV from measured ones on average, but both in gaps of over 3.5 eV were 0.8 too high; formation energies were 0.5 eV off for Schottky and Frenkel pairs, nearly all in halides, and a like calculation of neutral oxygen vacancies was 0.8 eV off."}, "notes": ["Charges from +3 to −3 were calculated, in a supercell of 48 atoms whose images lie 10.5 Å apart. There, at one mean-value k-point, away from Γ, VASP relaxed 36 defect structures with PBEsol, and then, with r²SCAN, the best at each charge that the defect held. A relaxation stops, often at its first step in the second functional, once it is predicted to gain under 4 meV more in the first or 8 meV in the second, and that gain is counted. One that runs out of steps may have up to 50 meV left. The size correction (after Kumagai and Oba) uses a static permittivity of 10.2 to 10.6 by axis.", "Where V has a partly filled d or f shell, its levels are less sure, since r²SCAN misplaces such a shell.", "Only the nearest neighbours are listed, so longer bonds may be left out.", "The remaining notes are on the crystal's structure and ground state.", "The gap in r²SCAN is typically 20 to 30% too narrow, by our tests."], "caution": "Some of these results are doubtful; see the notes after them.", "structure": {"cell": {"a": 11.771, "b": 5.752, "c": 5.788, "beta": 118.86}, "sites": [["Mg", "4c", 0.129, 0, 0.8723], ["Si", "4c", 0.127, 0.512, 0.3821], ["As", "2a", 0, 0.2937, 0], ["P", "2b", 0, 0.7171, 0.5], ["P", "4c", 0.2502, 0.2594, 0.7063]], "relaxed_in": "r²SCAN", "starting_structure": "a calculated one from the Open Quantum Materials Database"}, "values": {"host_band_gap_eV": 1.93, "stable_charges": [1, 0], "transition_levels": [{"charges": "+1/0", "above_valence_band_eV": 0.98, "below_conduction_band_eV": 0.96}], "formation_energy_with_fermi_level_at_valence_band_top_eV": {"+2": 0.76, "+1": 0.49, "0": 1.47, "-1": 3.56}, "formation_energy_with_fermi_level_in_mid_gap_eV": 1.46, "growth_for_these_energies": {"favours_the_defect": "most", "chemical_potentials_from_elements_at_0_K_eV": {"V": -1.38, "Mg": -1.19}, "in_equilibrium_with": ["solid MgSiP₂ from the Materials Project", "solid SiAs (structure by analogy)", "solid VP from the Materials Project"]}, "unpaired_electrons": {"+1": 2, "0": 3}, "capture_of_a_carrier": {"charge_before": 0, "captures": "hole", "zero_phonon_line_eV": 0.98, "relaxation_energy_eV": 0.25, "mean_phonon_energy_meV": 30, "huang_rhys_factor": 8.3, "classical_barrier_to_nonradiative_capture_eV": 0.53, "emission_peak_if_radiative_eV": 0.73, "emission_width_at_300_K_eV": 0.28}}, "ground_state": {"method": "r²SCAN", "program": "our DFT code", "energy_above_hull_meV_per_atom": 3, "magnetic_order": "none"}, "notes_on_the_results": {"notes": ["Aligned by the mean electrostatic potential, HSE06's valence-band top lies 0.29 eV below r²SCAN's, and its conduction-band bottom 0.07 eV above r²SCAN's, whose gap is 1.58 eV with the supercell's settings. Unless it is said below, a deep level stays put while those edges move, so its depth changes by that edge's shift.", "No negative state was found to be stable in the gap (though the crossing (0/−1) lies only 0.16 eV inside the conduction band).", "At a charge of +1, with two unpaired electrons and 88% of the atoms' spin on one V, it has 3 P at 2.44 Å and 1 As at 2.52 Å, where Mg had 3 P at 2.55 Å and 1 As at 2.61 Å. At a charge of 0, with three unpaired electrons and 91% of the atoms' spin on one V, it has 3 P at 2.45 to 2.50 Å and 1 As at 2.59 Å, where Mg had 3 P at 2.55 Å and 1 As at 2.61 Å.", "These energies put the crystal 3 meV per atom above its competing phases of other formulas, which is within the functional's error, so it is taken as level with them, which narrows the chemical potentials' range or fixes them.", "At a charge of 0 the defect can capture a hole from the valence-band top, which frees 0.98 eV. The atoms then move, by 2.6 amu^½ Å in mass-weighted distance, and give 0.25 eV to phonons, so the emission peaks at 0.73 eV. Of that relaxation, 0.05 eV is the correction for the cell's size, mostly for the ions' polarisation beyond it. The motion and its forces are only those within the cell. By the forces that set off that motion, the phonons' mean energy is 30 meV, and so the Huang–Rhys factor is 8.3. That makes the band 0.20 eV wide at half its height in the cold, and 0.28 eV at 300 K. The two states' parabolas cross 0.53 eV up, which is the classical barrier to capture without light. Any error in HSE06's gap passes into these energies. Stiff modes rule the phonons' mean energy, so the Huang–Rhys factor is a lower bound. This isn't the light of a transition within V's own d or f shells, which wasn't calculated. In our tests in GaN, this method's emission peaks were 0.15 to 0.9 eV too low.", "With the Fermi level at the valence-band top, the formation energy is 1.56 eV at a charge of +3 and 6.38 eV at −2. By these runs those charges are never stable, and in a larger cell the defect may not keep them."]}, "run_times": {"this_property": ["Our DFT code, r²SCAN single point (8 atoms, 60 k-points): 11 s on 4 vCPUs (AMD EPYC).", "Our DFT code, HSE06 single point with band energies (8 atoms, 60 k-points, bands at 4 k-points): 62 s on 16 vCPUs (AMD EPYC).", "Our DFT code, r²SCAN single point with band energies (8 atoms, 5×5×5 k-mesh, bands at 4 k-points): 10 s on 4 vCPUs (AMD EPYC).", "Our DFT code, r²SCAN DFPT Γ-point phonons, permittivity and Born charges with their ground state (8 atoms, 96 k-points, further k-points of its own for the field's response): 38 s on 16 vCPUs (AMD EPYC).", "pydefect, finite-size charge corrections, 40 runs: 2 to 3 s each on 4 vCPUs (AMD EPYC), summing to 95 s.", "Its runs, timed or not, include those on the perfect crystal, and any on an element, but not those behind its hull of competing phases."]}}